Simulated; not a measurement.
{"formula": "Al4C3", "space_group": "R-3m", "property": "point defect", "of": {"defect": "C vacancy", "site": ["C", "6c", 0, 0, 0.2168]}, "method": {"name": "HSE06 supercell at one k-point, with the atoms held where r²SCAN left them after a search in PBEsol, and corrected for its size", "program": "VASP 6.6.1, with our DFT code for the band gap and the permittivities, and pydefect 0.10.1 for the correction", "known_error": "Seven anion vacancies' levels were 0.5 eV from measured ones on average."}, "notes": ["The remaining notes are on the crystal's structure and ground state.", "The gap in r²SCAN is typically 20 to 30% too narrow, by our tests."], "caution": "Some of these results are doubtful; see the notes after them.", "structure": {"cell": {"a": 3.337, "c": 24.948}, "sites": [["Al", "6c", 0, 0, 0.1301], ["Al", "6c", 0, 0, 0.2935], ["C", "3a", 0, 0, 0], ["C", "6c", 0, 0, 0.2168]], "relaxed_in": "r²SCAN", "starting_structure": "a measured one from the Crystallography Open Database"}, "values": {"host_band_gap_eV": 2.16, "stable_charges": [2, 1, 0], "further_charges_may_be_stable": true, "transition_levels": [{"charges": "+2/+1", "above_valence_band_eV": 1.55, "below_conduction_band_eV": 0.61}, {"charges": "+1/0", "above_valence_band_eV": 1.82, "below_conduction_band_eV": 0.34}]}, "ground_state": {"method": "r²SCAN", "program": "our DFT code", "energy_above_hull_meV_per_atom": 0, "magnetic_order": "none"}, "notes_on_the_results": {"notes": ["Charges from +4 to −2 were calculated, in a supercell of 63 atoms whose images lie 9.8 Å apart. There, at one k-point, VASP relaxed 15 defect structures with PBEsol, and then, with r²SCAN, the best at each charge that the defect held. A relaxation stops, often at its first step in the second functional, once it is predicted to gain under 4 meV more in the first or 8 meV in the second, and that gain is counted. One that runs out of steps may have up to 50 meV left. The size correction (after Kumagai and Oba) uses a static permittivity of 15.3 to 17.1 by axis. Of two sites it is on the one that is lowest at a charge of +4, by 1.24 eV in PBEsol. Its other charges were started only there, and on another site its levels may differ.", "VASP then ran HSE06 on four of the defect's structures and on the perfect cell, with the atoms held. Those are the states that were stable in r²SCAN or might become so, and the hybrid hasn't tested any other charge. The valence-band top is the perfect cell's highest level, moved by r²SCAN's step from its k-point to the true top, and the gap of 2.2 eV is HSE06's by our DFT code.", "As the Fermi level rises through the gap, the defect's charge seems to go from +2 to +1, then 0. (+2/+1) lies 1.55 eV above the valence-band top and 0.61 eV below the conduction-band bottom. (+1/0) lies 1.82 eV above the valence-band top and 0.34 eV below the conduction-band bottom. No negative state was found to be stable in the gap (though the crossing (0/−1) lies only 0.15 eV inside the conduction band).", "Counting from the valence-band top, the study from r²SCAN's energies, in the same gap, has (+2/+1) at 1.57 eV; (+1/0) at 1.95 eV.", "At a charge of +2, its 5 nearest Al (at first 1.91 to 2.16 Å away) move by up to 0.3 Å outwards. At a charge of +1, with one unpaired electron, its 5 nearest Al (at first 1.91 to 2.16 Å away) move by up to 0.2 Å outwards. At a charge of 0, its 5 nearest Al (at first 1.91 to 2.16 Å away) move by up to 0.2 Å outwards and 0.1 Å inwards.", "The study in r²SCAN has these doubts, which the hybrid hasn't tested. A separate search, for the crystal's doping limits, found this defect lower, with a formation energy at the valence-band top of 4.40 eV at a charge of −1, 6.37 eV at −2, 8.61 eV at −3 and 10.94 eV at −4, though perhaps on another site. So a stable charge or a level may be missing or wrong here."]}, "run_times": {"this_property": ["Our DFT code, r²SCAN single point (7 atoms, 121 k-points): 3 s on 4 vCPUs (AMD EPYC).", "Our DFT code, HSE06 single point with band energies (7 atoms, 121 k-points, bands at 3 k-points): 17 s on 16 vCPUs (AMD EPYC).", "Our DFT code, r²SCAN single point with band energies (7 atoms, 432 k-points, bands at 4 k-points): 2 s on 4 vCPUs (AMD EPYC).", "Our DFT code, r²SCAN DFPT Γ-point phonons, permittivity and Born charges with their ground state (7 atoms, 256 k-points, 256-point k-mesh for the field's response in a reduced basis): 94 s on 16 vCPUs (Intel Xeon).", "pydefect, finite-size charge corrections, 19 runs: 2 to 3 s each on 4 vCPUs, summing to 47 s.", "Its runs, timed or not, include those on the perfect crystal, and the semilocal search for the defect's structures."]}}